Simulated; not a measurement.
{"material": "amorphous Ge₄₄Se₂₈Te₂₈", "nominal_atomic_percent": {"Ge": 44.0, "Se": 28.0, "Te": 28.0}, "how_its_cells_were_made": "A learned potential (a NEP) cooled 6 melts of about 100 atoms (starting temperature 1200 K) at 0.7 K/ps, under 0.3 GPa, and another, PET-MAD, annealed them. VASP, in r²SCAN+rVV10 without spin, then relaxed each glass's atoms and volume at 0 K. The melts were cooled under a load, which was chosen to bring six trial glasses near their measured densities. So fast a quench leaves more disorder than a real glass has, and the composition may really crystallise or unmix.", "cell": "Number 1 of 6. One cell's values scatter about the glass's.", "atoms_in_the_cell": {"Ge": 44, "Se": 28, "Te": 28}, "structure": {"method": "A learned potential's quench, last relaxed in r²SCAN+rVV10 by our DFT code.", "cubic_cell_side_angstrom": 14.258, "positions_angstrom": {"Ge": [[6.52, 6.93, 1.85], [3.58, 1.89, 2.16], [10.79, 3.02, 8.73], [10.53, 11.67, 0.27], [12.28, 4.59, 12.29], [11.16, 7.31, 5.94], [4.16, 7.85, 6.69], [10.75, 10.5, 7.53], [6.39, 10.16, 3.1], [10.55, 1.62, 5.61], [9.01, 5.59, 12.4], [0.35, 12.11, 7.57], [9.19, 11.83, 10.8], [11.53, 4.04, 0.41], [7.15, 3.18, 10.58], [5.84, 6.01, 9.01], [7.42, 13.38, 13.56], [1.94, 0.34, 0.95], [13.81, 9.51, 5.32], [1.61, 4.59, 6.69], [3.02, 0.56, 8.7], [5.62, 0.96, 13.45], [8.43, 4.19, 1.5], [13.34, 7.36, 13.49], [5.53, 10.01, 14.08], [13.85, 10.78, 0.78], [2.94, 11.14, 5.0], [7.23, 0.88, 7.71], [13.43, 1.32, 3.37], [4.74, 3.82, 5.43], [11.56, 10.7, 5.16], [9.74, 0.98, 2.09], [0.5, 14.1, 10.64], [12.41, 3.73, 6.59], [3.45, 11.18, 1.22], [12.39, 10.39, 11.46], [0.51, 3.14, 9.94], [4.97, 9.21, 9.99], [7.44, 9.86, 5.69], [1.82, 10.13, 12.32], [11.21, 12.92, 4.09], [5.95, 0.44, 4.7], [0.69, 4.1, 0.4], [6.63, 6.71, 12.4]], "Se": [[7.11, 7.88, 10.13], [6.13, 1.16, 9.8], [11.29, 2.65, 3.24], [5.91, 13.39, 6.86], [7.52, 8.64, 0.45], [4.22, 10.24, 6.77], [13.36, 12.02, 13.0], [11.74, 13.62, 1.84], [6.28, 5.0, 0.49], [3.53, 1.68, 4.55], [13.32, 5.41, 1.52], [9.11, 14.09, 4.42], [8.45, 11.08, 7.61], [0.44, 9.63, 7.46], [9.94, 5.98, 0.38], [3.54, 3.52, 7.64], [7.03, 2.51, 5.95], [3.54, 7.27, 8.95], [1.43, 9.68, 3.81], [10.97, 6.08, 11.0], [5.81, 1.36, 1.61], [13.26, 7.26, 4.84], [11.94, 9.92, 1.78], [12.58, 0.03, 5.52], [4.61, 11.98, 3.36], [10.41, 5.12, 5.92], [11.03, 8.18, 8.13], [1.92, 13.05, 5.77]], "Te": [[8.08, 12.24, 1.58], [2.57, 1.55, 11.23], [9.81, 13.85, 12.53], [13.82, 5.37, 8.22], [3.12, 4.28, 1.21], [14.18, 8.6, 10.93], [5.11, 4.63, 11.33], [0.7, 5.41, 12.32], [2.14, 12.15, 9.64], [14.13, 1.66, 14.26], [8.03, 5.85, 3.62], [2.64, 6.41, 5.1], [0.34, 3.7, 4.56], [11.87, 12.03, 9.45], [8.75, 2.93, 12.61], [3.54, 13.28, 13.61], [9.74, 8.91, 4.32], [12.3, 2.31, 10.97], [0.96, 12.58, 2.33], [8.42, 4.41, 8.72], [4.43, 8.18, 2.73], [6.72, 7.35, 6.44], [6.48, 11.43, 11.99], [9.79, 0.49, 8.31], [1.16, 8.71, 0.43], [4.0, 8.35, 12.44], [0.34, 1.14, 8.12], [10.05, 9.63, 12.24]]}}, "density": {"method": "The volume that VASP's r²SCAN+rVV10 gave after the learned potential's quench.", "known_error": "It was about 4% under the measured density in 32 chalcogenide glasses and films.", "g_per_cm3": 5.14}, "thermal_conductivity": {"method": "Calculated by the harmonic theory of Allen and Feldman, in r²SCAN+rVV10 without spin, by our plane-wave PAW DFT code. That relaxed the cell's atoms again at its volume, to 0.003 eV/Å, and found its force constants by perturbation theory, at 300 eV and Γ. They were interpolated to 4×4×4 wavevectors, with the long-ranged forces of the Born charges. A mode's diffusivity sums its couplings to the others by the heat flux, and we gave that sum's delta function a Gaussian's standard deviation of 0.36 meV, which is four spacings of the lower half of the modes. The modes have Bose–Einstein statistics, and the structure is frozen at every temperature. Anharmonicity, the long free paths of sound waves, any electrons' heat and a film's interfaces are left out.", "known_error": "It usually reads low, and it failed its check on changes. For about 35 chalcogenide glasses and films at room temperature, it gave a median of about 0.75 of the measured value, and 0.6 to 1.15 for eight in ten. Most bulk selenides read about 0.7, as did Ge₂Sb₂Te₅, the best-measured film, while one laboratory's films and two Te-rich glasses mostly read high. It followed the changes among bulk Ge–Ga–Se glasses, but among like tellurides it did worse than assuming none. Other temperatures are unchecked, and many such glasses soften or crystallise below 600 K.", "at_300_k_w_per_m_k": 0.169, "along_x_y_and_z_at_300_k_w_per_m_k": [0.183, 0.152, 0.171], "by_temperature_w_per_m_k": {"100 K": 0.154, "150 K": 0.163, "200 K": 0.166, "250 K": 0.168, "300 K": 0.169, "400 K": 0.169, "500 K": 0.17, "600 K": 0.17}}, "dielectric_response": {"method": "Perturbation theory in r²SCAN+rVV10 by our DFT code, on one shifted k-point, with the ions' part from the harmonic modes at Γ. One soft mode can dominate that part in a cell.", "known_error": "These weren't checked against measurements, and defect levels in a quenched cell's gap can inflate them. In 99 chalcogenide cells the electronic constant was a median 6% above that of a method in VASP, and the static one 9%. In this cell, the program warned that the k-points may be too few for this response.", "electronic_dielectric_constant": 14.6, "static_dielectric_constant": 26.7, "mean_born_charges_e": {"Ge": 2.31, "Se": -1.99, "Te": -1.64}}, "run_times": ["r²SCAN+rVV10 relaxation, perturbation theory with a field and Allen–Feldman sums in our DFT code (100 atoms): 1,100 s on 16 vCPUs (AMD EPYC)."]}